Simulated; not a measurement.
{"formula": "WMoS4", "space_group": "Cmm2", "property": "electronic permittivity and Born charges", "method": {"name": "HSE06 perturbation theory, with the ions held, on the structure from r²SCAN+rVV10", "program": "dft", "known_error": "In our tests of HSE06 on 19 crystals without moments, the electronic permittivity was typically 2% from the measured one, and at worst 35% too low."}, "notes": ["Those differ slightly, which adds to the error of any difference between the runs, and can by itself fail a check.", "The indices and the reflectance, at normal incidence, hold well below the gap and above the vibrations, and the polarisability is by Clausius and Mossotti's relation. A single permittivity is a mean over directions, and the single index and the reflectance follow from the mean electronic permittivity. The principal indices are listed lowest first, and the birefringence is their spread.", "Tensors have x along a and y in the plane of a and b, and a Born tensor is that of the atom at its site's listed position, with a row for each direction of the field. An element's sites are numbered in the structure's order.", "The structure's stability wasn't tested in HSE06.", "The values leave out spin–orbit coupling."], "caution": "Some of these results are doubtful; see the notes after them.", "structure": {"cell": {"a": 3.179, "b": 12.644, "c": 5.488}, "sites": [["W", "2a", 0, 0, 0], ["Mo", "2b", 0, 0.5, 0.4978], ["S", "4e", 0, 0.1233, 0.3318], ["S", "4e", 0, 0.3769, 0.833]], "relaxed_in": "r²SCAN+rVV10", "starting_structure": "a calculated one from the Open Quantum Materials Database"}, "values": {"electronic_permittivity": 10.6, "refractive_index": 3.25, "principal_refractive_indices": [2.243, 3.638, 3.669], "birefringence": 1.426, "reflectance_below_the_gap": 0.281, "electronic_polarisability_Å3_per_formula_unit": 20.0, "electronic_permittivity_tensor": [[13.5, 0, 0], [0, 5.03, 0], [0, 0, 13.2]], "born_charges_e": [{"site": "W", "mean": -0.21, "tensor": [[-0.4, 0, 0], [0, -0.15, 0], [0, 0, -0.09]]}, {"site": "Mo", "mean": -0.98, "tensor": [[-1.07, 0, 0], [0, -0.54, 0], [0, 0, -1.34]]}, {"site": "S1", "mean": 0.38, "tensor": [[0.45, 0, 0], [0, 0.18, -0.01], [0, -0.03, 0.5]]}, {"site": "S2", "mean": 0.22, "tensor": [[0.28, 0, 0], [0, 0.17, -0.04], [0, 0.01, 0.22]]}]}, "ground_state": {"method": "r²SCAN+rVV10", "program": "dft", "energy_above_hull_meV_per_atom": 3, "magnetic_order": "none"}, "notes_on_the_results": {"notes": ["The field's k-mesh was a little too coarse. So HSE06's response is corrected by two thirds of the change that r²SCAN shows from that mesh to a converged one, since HSE06's electronic permittivity changed by about that share in our tests. Uncorrected, the mean electronic permittivity is 10.54.", "Light that passes straight through the layers has indices of 3.638 and 3.669, which differ by 0.030.", "Where the gap without exact exchange is narrow or closed, as it is here, HSE06's electronic permittivity can be far off.", "The remaining notes are on the crystal's structure and ground state.", "In a separate calculation of its elastic constants at 0 K, a strain lowered the structure's energy, so it came out mechanically unstable. These values are for it undistorted.", "At its size, the gap in r²SCAN+rVV10 is typically 20 to 40% too narrow, by our tests, and can be under half the real one."]}, "run_times": {"this_property": ["HSE06 single point (6 atoms, 48 k-points): 10 s on 16 vCPUs (AMD EPYC).", "HSE06 DFPT permittivity and Born charges with their ground state, 2 runs (6 atoms): 4.1 min (48 k-points) and 11 min (162 k-points) on 16 vCPUs (AMD EPYC).", "r²SCAN DFPT permittivity and Born charges with their ground state (6 atoms, 162 k-points): 30 s on 16 vCPUs (AMD EPYC).", "r²SCAN DFPT permittivity and Born charges with their ground state (6 atoms, 160 k-points, further k-points of its own for the field's response): 11 s on 16 vCPUs (AMD EPYC).", "Together these used 4.4 vCPU-hours."]}}